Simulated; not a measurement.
{"formula": "Y4GaCBi", "space_group": "Cmcm", "property": "relaxed structure and formation energy", "method": {"name": "r²SCAN", "program": "our DFT code", "known_error": "On alloys and other crystals with few anions or none in our tests, it missed measured formation enthalpies by 0.05 eV per atom and volumes by 1.5% on average. Its competing phases and elements may have used any of our builds. Put on one zero, their energies agreed within 0.13 meV per atom in nine of ten, but about one magnetic run in fifty ended in another state."}, "notes": ["A learned potential took the relaxation's first steps, and DFT finished it. No distortion of lower symmetry was looked for, except any that an order of spins or orbitals brings, so the crystal may be unstable against one.", "The values with spin–orbit coupling rest on a further run, with no atom moved. All the others leave it out. In our tests on six compounds, our DFT code and VASP differed by 0.01 eV per atom on average in the coupling's effect on the formation energy.", "The hull is built from a list of measured and predicted phases of these elements, in the same method. Most of those were relaxed by a learned potential and then loosely by DFT, which in a few left the potential's cell as it was.", "In our tests the cohesive energies of 22 transition metals missed by 0.4 eV per atom on average, and a compound carries its elements' errors in proportion.", "Without spin–orbit coupling, which lowers free atoms of Tl, Pb, Bi and Po, the cohesive energy is too high.", "The states at the Fermi level are averaged over about 0.1 eV.", "A label such as Y1 counts that element's sites, in the structure's order.", "Our list of phases has no other structure of this formula, so none was compared."], "values": {"formation_energy_eV_per_atom": -0.732, "energy_above_hull_meV_per_atom": 27, "cohesive_energy_eV_per_atom": 4.91, "band_gap_eV": 0.0, "states_at_fermi_level_per_eV_per_atom": 0.12, "unenhanced_sommerfeld_coefficient_mJ_per_K2_per_mol_of_atoms": 0.28, "density_g_per_cm3": 5.99, "volume_Å3_per_atom": 25.58, "magnetic_order": "none", "formation_energy_with_spin_orbit_eV_per_atom": -0.72, "band_gap_with_spin_orbit_eV": 0.0, "states_at_fermi_level_with_spin_orbit_per_eV_per_atom": 0.12, "dimensions_of_bonding": 3, "is_polar": false, "nearest_neighbours_Å": {"Y–C": 2.39, "Y–Ga": 3.11, "Y–Bi": 3.14}, "neighbours": {"Y1": "1 C at 2.64 Å, 3 Ga (1 at 3.11 and 2 at 3.42 Å), 2 Bi at 3.40 Å and 4 Y at 3.56 Å", "Y2": "1 C at 2.45 Å, 3 Bi (1 at 3.14 and 2 at 3.38 Å), 2 Ga at 3.39 Å and 4 Y at 3.42 Å", "Y3": "2 C at 2.39 Å (180° apart), 2 Ga at 3.18 Å, 2 Bi at 3.29 Å and 8 Y at 3.37 to 3.56 Å", "Ga": "9 Y at 3.11 to 3.42 Å", "C": "6 Y (4 at 2.39, 1 at 2.45 and 1 at 2.64 Å) [CY₆ octahedron, uneven bonds]", "Bi": "9 Y at 3.14 to 3.40 Å"}, "lowest_mixture_of_other_formulas": [{"formula": "Y3GaC", "space_group": "Imma", "share_of_atoms": 0.714, "formation_energy_eV_per_atom": -0.612, "structure_is_by_analogy": true}, {"formula": "YBi", "space_group": "Fm-3m", "share_of_atoms": 0.286, "formation_energy_eV_per_atom": -1.128, "structure_is_from": "the Materials Project"}], "energy_above_that_mixture_meV_per_atom": 27}, "structure": {"cell": {"a": 6.749, "b": 15.71, "c": 6.756}, "sites": [["Y", "4c", 0, 0.082, 0.25], ["Y", "4c", 0, 0.406, 0.25], ["Y", "8d", 0.25, 0.25, 0], ["Ga", "4c", 0, 0.8841, 0.25], ["C", "4c", 0, 0.2502, 0.25], ["Bi", "4c", 0, 0.606, 0.25]], "relaxed_in": "r²SCAN", "before_relaxation": {"source": "a calculated one from the Alexandria database", "space_group": "Cmcm", "cell": {"a": 6.779, "b": 15.75, "c": 6.785}, "sites": [["Y", "4c", 0, 0.0829, 0.25], ["Y", "4c", 0, 0.4056, 0.25], ["Y", "8d", 0.25, 0.25, 0], ["Ga", "4c", 0, 0.8836, 0.25], ["C", "4c", 0, 0.2489, 0.25], ["Bi", "4c", 0, 0.6055, 0.25]]}}, "notes_on_the_results": {"notes": ["The formation energy is relative to hcp Y (ferromagnetic in r²SCAN, unlike the real metal; the moments lower that metal by about 40 meV per Y atom), α-Ga, graphite and rhombohedral Bi.", "No lower state came from starting with parallel spins.", "It has no gap, as the valence and conduction bands overlap, by at least 0.38 eV.", "With spin–orbit coupling it has no gap, as the valence and conduction bands overlap by at least 0.30 eV. Without it there is none, as they overlap by at least 0.38 eV. The two overlaps come from different k-points, so a change in them needn't all be the coupling's."]}, "run_times": {"relaxation_and_ground_state": ["The learned potential PET-MAD, first guess at the structure, which DFT may not use (14 atoms): 12 s on 4 vCPUs (AMD EPYC).", "Our DFT code, r²SCAN single point, 2 runs (14 atoms): 16 s (120 k-points, light settings) and 22 s (36 k-points, spin-polarised) on 4 vCPUs (AMD EPYC).", "Our DFT code, r²SCAN single point, 3 runs (14 atoms): from 9 s (120 k-points, spin-polarised, light settings) to 14 s (288 k-points) on 16 vCPUs (AMD EPYC), summing to 33 s.", "Our DFT code, r²SCAN relaxation (14 atoms, 120 k-points, 6 steps): 11 s on 16 vCPUs (AMD EPYC).", "Our DFT code, r²SCAN single point with band energies, 3 runs (14 atoms, 144 k-points): from 9 s (bands at 25 k-points) to 23 s (bands at 384 k-points) on 16 vCPUs (AMD EPYC), summing to 48 s.", "Our DFT code, r²SCAN single point with band energies (14 atoms, 144 k-points, bands at 11 k-points): 25 s on 4 vCPUs (AMD EPYC).", "Our DFT code, r²SCAN single point with density of states (14 atoms, 75 k-points, 600-point k-mesh for the density of states): 13 s on 16 vCPUs (AMD EPYC).", "Our DFT code, r²SCAN+SOC single point with density of states (14 atoms, 75 k-points, 600-point k-mesh for the density of states): 34 s on 16 vCPUs (AMD EPYC).", "Our DFT code, r²SCAN+SOC single point with band energies (14 atoms, 75 k-points, bands at 14 k-points): 19 s on 16 vCPUs (AMD EPYC).", "Together these used 47 vCPU-minutes."]}}